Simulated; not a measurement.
{"formula": "Ac2FeSbO7", "space_group": "Imma", "property": "orbital make-up of the electronic states", "method": {"name": "r²SCAN+U (U = 2.5 eV on Fe), with Löwdin's projections of the states", "program": "our DFT code", "known_error": "In our tests on eleven compounds of Cr to Ni, VASP's U, which acts on other orbitals than our DFT code's, gave the d states 1 to 9 points more of the valence edge, in one made the lowest empty state another band's, and moved the d states' centre up by up to 0.4 eV and the anion's p down by up to 0.6 in the five where those were compared, while another choice of orbitals often changes a share by 10 to 60% of itself."}, "notes": ["Our DFT code projects the states on free atoms' orbitals, made orthogonal by Löwdin's method, and our own script averages over energy, so counts and shares are approximate.", "A shell's centre is the mean energy of the middle 80% of its filled states, over all its element's atoms, and its marks are the means around their 10% and 90% points. Its count includes its share of the bonds, so a formally empty shell has one too.", "What a shell has below the lowest energy that is counted, as in the 2s bands of N, O and F, is left out, so its count can be short.", "Energies are from the valence-band top, and states are counted down to −12 eV, or −17 for Sb 5s. A shell may have gaps between its marks, so its centre is a mean and needn't be a level. Weight in a distant band can pull a mark far out, and the centre too.", "The U lowers the filled states of the shell that it acts on and raises the empty ones, so these figures depend on its size.", "The shares of the highest filled and the lowest empty state are means over any states that are degenerate with them. Those within 0.3 eV can differ, since a flatter band nearby can outweigh that state.", "The rest of the states lies in shells that aren't named, such as most elements' outer s, or in no orbital, as between the atoms. Most metals' empty p shells aren't projected on, so their neighbours' counts and shares take in part of that weight.", "The d shell of Ac is wide enough to take in part of the neighbours' states, so its weight in the filled states can be too high.", "The f shell of Ac is empty in the free atom, so its count is mixed in from other states, and its weight in the filled states depends much on the projection.", "These states are calculated without spin–orbit coupling, which would split Sb 5p.", "The remaining notes are on the crystal's structure and ground state.", "In our tests on oxides, the gap in r²SCAN with a U missed measured ones by 0.5 eV on average, and was about as often too wide as too narrow.", "r²SCAN+U can choose the wrong magnetic order, or give one to a crystal that really has none."], "values": {"filled_shells": {"Fe 3d": {"electrons_per_atom": 5.6, "centre_eV": -5.68, "lower_mark_eV": -6.5, "upper_mark_eV": -1.8}, "Ac 6d": {"electrons_per_atom": 1.0, "centre_eV": -2.78, "lower_mark_eV": -4.6, "upper_mark_eV": -1.2}, "Ac 5f": {"electrons_per_atom": 0.4, "centre_eV": -2.32, "lower_mark_eV": -5.2, "upper_mark_eV": -1.0}, "Sb 5s": {"electrons_per_atom": 0.7, "centre_eV": -8.12, "lower_mark_eV": -9.2, "upper_mark_eV": -5.2}, "Sb 5p": {"electrons_per_atom": 1.1, "centre_eV": -4.71, "lower_mark_eV": -6.4, "upper_mark_eV": -3.1}, "O 2p": {"electrons_per_atom": 4.9, "centre_eV": -2.31, "lower_mark_eV": -4.9, "upper_mark_eV": -0.8}}, "shares_within_0.3_eV_of_the_valence_band_top_percent": {"O 2p": 81, "Fe 3d": 11, "Ac 6d": 2, "Ac 5f": 1, "the rest": 4}, "shares_within_0.3_eV_of_the_conduction_band_bottom_percent": {"Fe 3d": 86, "O 2p": 7, "Sb 5s": 3, "Ac 6d": 1, "the rest": 2}, "shares_of_the_highest_filled_state_percent": {"O 2p": 82, "Fe 3d": 10, "Ac 5f": 2, "Sb 5s": 1, "the rest": 5}, "shares_of_the_lowest_empty_state_percent": {"Fe 3d": 58, "Sb 5s": 13, "O 2p": 12, "Ac 6d": 2, "the rest": 14}}, "structure": {"cell": {"a": 7.596, "b": 7.674, "c": 10.801}, "sites": [["Fe", "4c", 0.25, 0.25, 0.25], ["Ac", "4a", 0, 0, 0], ["Ac", "4d", 0.25, 0.25, 0.75], ["Sb", "4b", 0, 0, 0.5], ["O", "4e", 0, 0.25, 0.1755], ["O", "4e", 0, 0.25, 0.5689], ["O", "4e", 0, 0.25, 0.8745], ["O", "16j", 0.1921, 0.0449, 0.3771]], "relaxed_in": "r²SCAN+U (U = 2.5 eV on Fe)", "starting_structure": "a guess, made by putting other elements into another crystal's structure, and relaxing or resizing it with learned potentials"}, "ground_state": {"method": "r²SCAN+U", "program": "our DFT code", "energy_above_hull_meV_per_atom": 97, "magnetic_order": "antiferromagnetic"}, "run_times": {"this_property": ["Our DFT code, r²SCAN+U single point with density of states (22 atoms, 4×4×4 k-mesh, 9×9×9 k-mesh for the density of states, spin-polarised): 3.9 min on 16 vCPUs (Intel Xeon)."]}}